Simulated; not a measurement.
{"series": "Ions by the loss of H from SiHₙ(OSiH3), in the gas", "what_changes": "the number of H ligands, n", "about": "These values are gathered from the members' own records, and the series may have further members that aren't given here. A pair of members is compared in the methods that have both. The methods disagree on it if two put it in opposite orders, each by more than any stated margin, and it's otherwise too close to tell if one is within that margin. Signs are counted likewise. A percentage is null where the mean size is within the margin. Agreement between methods doesn't show that they're right.", "quantities": [{"quantity": "the threshold at 0 K of dissociative attachment, with the electron on what is lost, in eV", "methods_and_checks": ["A threshold is the least energy that an electron has to bring for the parts at rest, with no barrier or resonance calculated, and a negative one means that the step gives out energy. Single points in PySCF, in a triple-zeta basis with diffuse functions (quadruple zeta for CCSD(T)), on ωB97X-D3(BJ) structures, with a shared spin–orbit shift and, unless the value is vertical, zero-point energy. A member may never have been made. Each ion has the lowest form that any start reached. Other isomers weren't searched for, and may lie lower. Thresholds of attachment aren't checked against measurements."], "members": [{"member": "e⁻ + SiH(OSiH3) → Si(OSiH3) + H⁻", "ωB97M-V": 2.42, "PBE0-D3(BJ)": 2.4, "r²SCAN-D4": 2.33, "B2GP-PLYP-D3(BJ)": 2.54, "CCSD(T)": 2.43}, {"member": "e⁻ + SiH2(OSiH3) → SiH(OSiH3) + H⁻", "ωB97M-V": 1.52, "PBE0-D3(BJ)": 1.93, "r²SCAN-D4": 2.01, "B2GP-PLYP-D3(BJ)": 1.93, "CCSD(T)": 1.69}, {"member": "e⁻ + (SiH3)2O → SiH2(OSiH3) + H⁻", "ωB97M-V": 3.21, "PBE0-D3(BJ)": 3.15, "r²SCAN-D4": 3.07, "B2GP-PLYP-D3(BJ)": 3.35, "CCSD(T)": 3.24}], "agreement": {"margin": 0.05, "all methods": {"on_each_member's_sign": {"agree": 3, "disagree": 0}, "on_each_pair's_order": {"agree": 3, "disagree": 0}}, "PBE0-D3(BJ) against ωB97M-V": {"on_each_member's_sign": {"agree": 3, "disagree": 0}, "on_each_pair's_order": {"agree": 3, "disagree": 0}, "mean_difference": 0.11, "mean_absolute_difference_as_percent_of_the_mean_size": 6.9, "mean_absolute_difference_in_changes_between_members_as_percent_of_their_mean_size": 27.8}, "r²SCAN-D4 against ωB97M-V": {"on_each_member's_sign": {"agree": 3, "disagree": 0}, "on_each_pair's_order": {"agree": 3, "disagree": 0}, "mean_difference": 0.0867, "mean_absolute_difference_as_percent_of_the_mean_size": 10.1, "mean_absolute_difference_in_changes_between_members_as_percent_of_their_mean_size": 37.3}, "B2GP-PLYP-D3(BJ) against ωB97M-V": {"on_each_member's_sign": {"agree": 3, "disagree": 0}, "on_each_pair's_order": {"agree": 3, "disagree": 0}, "mean_difference": 0.223, "mean_absolute_difference_as_percent_of_the_mean_size": 9.4, "mean_absolute_difference_in_changes_between_members_as_percent_of_their_mean_size": 17.2}, "CCSD(T) against ωB97M-V": {"on_each_member's_sign": {"agree": 3, "disagree": 0}, "on_each_pair's_order": {"agree": 3, "disagree": 0}, "mean_difference": 0.07, "mean_absolute_difference_as_percent_of_the_mean_size": 2.9, "mean_absolute_difference_in_changes_between_members_as_percent_of_their_mean_size": 9.5}}}, {"quantity": "the threshold at 0 K of dissociative ionisation, in eV", "methods_and_checks": ["A threshold is the least energy that an electron has to bring for the parts at rest, with no barrier or resonance calculated, and a negative one means that the step gives out energy. Single points in PySCF, in a triple-zeta basis with diffuse functions (quadruple zeta for CCSD(T)), on ωB97X-D3(BJ) structures, with a shared spin–orbit shift and, unless the value is vertical, zero-point energy. A member may never have been made. Each ion has the lowest form that any start reached. Other isomers weren't searched for, and may lie lower. The check that follows covers only the members that are marked as within it. On 16 measured thresholds of dissociative ionisation (of halomethanes, three hydrides and three carbonyls), ωB97M-V is off by a mean of 0.25 eV (2.1%), which passes the limit of 3% that was set beforehand, as do its trends."], "members": [{"member": "e⁻ + SiH(OSiH3) → Si(OSiH3)⁺ + H + 2 e⁻", "ωB97M-V": 9.24, "PBE0-D3(BJ)": 9.35, "r²SCAN-D4": 9.42, "B2GP-PLYP-D3(BJ)": 9.23, "CCSD(T)": 9.38}, {"member": "e⁻ + SiH2(OSiH3) → SiH(OSiH3)⁺ + H + 2 e⁻", "ωB97M-V": 10.67, "PBE0-D3(BJ)": 10.75, "r²SCAN-D4": 10.82, "B2GP-PLYP-D3(BJ)": 10.67, "CCSD(T)": 10.83}, {"member": "e⁻ + (SiH3)2O → SiH2(OSiH3)⁺ + H + 2 e⁻", "ωB97M-V": 10.91, "PBE0-D3(BJ)": 10.91, "r²SCAN-D4": 11.01, "B2GP-PLYP-D3(BJ)": 10.86, "CCSD(T)": 11.0}], "agreement": {"margin": 0.05, "all methods": {"on_each_member's_sign": {"agree": 3, "disagree": 0}, "on_each_pair's_order": {"agree": 3, "disagree": 0}}, "PBE0-D3(BJ) against ωB97M-V": {"on_each_member's_sign": {"agree": 3, "disagree": 0}, "on_each_pair's_order": {"agree": 3, "disagree": 0}, "mean_difference": 0.0633, "mean_absolute_difference_as_percent_of_the_mean_size": 0.6, "mean_absolute_difference_in_changes_between_members_as_percent_of_their_mean_size": 6.6}, "r²SCAN-D4 against ωB97M-V": {"on_each_member's_sign": {"agree": 3, "disagree": 0}, "on_each_pair's_order": {"agree": 3, "disagree": 0}, "mean_difference": 0.143, "mean_absolute_difference_as_percent_of_the_mean_size": 1.4, "mean_absolute_difference_in_changes_between_members_as_percent_of_their_mean_size": 4.8}, "B2GP-PLYP-D3(BJ) against ωB97M-V": {"on_each_member's_sign": {"agree": 3, "disagree": 0}, "on_each_pair's_order": {"agree": 3, "disagree": 0}, "mean_difference": -0.02, "mean_absolute_difference_as_percent_of_the_mean_size": 0.2, "mean_absolute_difference_in_changes_between_members_as_percent_of_their_mean_size": 3.0}, "CCSD(T) against ωB97M-V": {"on_each_member's_sign": {"agree": 3, "disagree": 0}, "on_each_pair's_order": {"agree": 3, "disagree": 0}, "mean_difference": 0.13, "mean_absolute_difference_as_percent_of_the_mean_size": 1.3, "mean_absolute_difference_in_changes_between_members_as_percent_of_their_mean_size": 4.2}}}, {"quantity": "the threshold at 0 K of dissociative attachment, with the electron on what remains, in eV", "methods_and_checks": ["A threshold is the least energy that an electron has to bring for the parts at rest, with no barrier or resonance calculated, and a negative one means that the step gives out energy. Single points in PySCF, in a triple-zeta basis with diffuse functions (quadruple zeta for CCSD(T)), on ωB97X-D3(BJ) structures, with a shared spin–orbit shift and, unless the value is vertical, zero-point energy. A member may never have been made. Each ion has the lowest form that any start reached. Other isomers weren't searched for, and may lie lower. Thresholds of attachment aren't checked against measurements."], "members": [{"member": "e⁻ + SiH(OSiH3) → Si(OSiH3)⁻ + H", "ωB97M-V": 2.52, "PBE0-D3(BJ)": 2.11, "r²SCAN-D4": 2.04, "B2GP-PLYP-D3(BJ)": 2.36, "CCSD(T)": 2.38}, {"member": "e⁻ + SiH2(OSiH3) → SiH(OSiH3)⁻ + H", "ωB97M-V": 1.69, "PBE0-D3(BJ)": 1.67, "r²SCAN-D4": 1.74, "B2GP-PLYP-D3(BJ)": 1.81, "CCSD(T)": 1.74}, {"member": "e⁻ + (SiH3)2O → SiH2(OSiH3)⁻ + H", "ωB97M-V": 2.4, "PBE0-D3(BJ)": 2.34, "r²SCAN-D4": 2.4, "B2GP-PLYP-D3(BJ)": 2.52, "CCSD(T)": 2.48}], "agreement": {"margin": 0.05, "all methods": {"on_each_member's_sign": {"agree": 3, "disagree": 0}, "on_each_pair's_order": {"agree": 2, "disagree": 1}}, "PBE0-D3(BJ) against ωB97M-V": {"on_each_member's_sign": {"agree": 3, "disagree": 0}, "on_each_pair's_order": {"agree": 2, "disagree": 1}, "mean_difference": -0.163, "mean_absolute_difference_as_percent_of_the_mean_size": 7.4, "mean_absolute_difference_in_changes_between_members_as_percent_of_their_mean_size": 47.0}, "r²SCAN-D4 against ωB97M-V": {"on_each_member's_sign": {"agree": 3, "disagree": 0}, "on_each_pair's_order": {"agree": 2, "disagree": 1}, "mean_difference": -0.143, "mean_absolute_difference_as_percent_of_the_mean_size": 8.0, "mean_absolute_difference_in_changes_between_members_as_percent_of_their_mean_size": 63.9}, "B2GP-PLYP-D3(BJ) against ωB97M-V": {"on_each_member's_sign": {"agree": 3, "disagree": 0}, "on_each_pair's_order": {"agree": 2, "disagree": 1}, "mean_difference": 0.0267, "mean_absolute_difference_as_percent_of_the_mean_size": 6.1, "mean_absolute_difference_in_changes_between_members_as_percent_of_their_mean_size": 33.7}, "CCSD(T) against ωB97M-V": {"on_each_member's_sign": {"agree": 3, "disagree": 0}, "on_each_pair's_order": {"agree": 2, "disagree": 1}, "mean_difference": -0.00333, "mean_absolute_difference_as_percent_of_the_mean_size": 4.1, "mean_absolute_difference_in_changes_between_members_as_percent_of_their_mean_size": 26.5}}}]}